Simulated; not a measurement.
{"formula": "Hf2Zn3Ga3", "space_group": "Pmmm", "property": "Bader charges", "method": {"name": "r²SCAN, with Bader's analysis of the density", "program": "our DFT code", "known_error": "In our tests on over 100 crystals, our DFT code's and VASP's mean charges of an element differed by 0.01 e in the median, and by about 0.3 e at most, in perchlorates, where our DFT code's match a calculation with all the electrons."}, "notes": ["A Bader charge is not an oxidation state: in a salt it's usually smaller, and in an alloy it also counts how the atoms share the space.", "Our own script averages the atoms' charges, and gives any maximum of the density on a bond between two like atoms of a non-metal or metalloid to those atoms.", "Electrons between the atoms, as in an electride, count as an atom's unless the density has a maximum there.", "The values leave out spin–orbit coupling."], "values": {"mean_charges_e": {"Hf": 1.32, "Zn": -0.33, "Ga": -0.54}, "mean_basin_volumes_Å3": {"Hf": 14.6, "Zn": 15.5, "Ga": 17.6}}, "structure": {"cell": {"a": 3.965, "b": 4.005, "c": 8.085}, "sites": [["Hf", "2q", 0, 0, 0.2541], ["Zn", "1b", 0.5, 0, 0], ["Zn", "1e", 0, 0.5, 0], ["Zn", "1g", 0, 0.5, 0.5], ["Ga", "1d", 0.5, 0, 0.5], ["Ga", "2t", 0.5, 0.5, 0.2409]], "relaxed_in": "r²SCAN", "starting_structure": "a calculated one, made by putting other elements into a structure from the Materials Project or the Crystallography Open Database and relaxing it with the learned potential PET-OMat"}, "ground_state": {"method": "r²SCAN", "program": "our DFT code", "energy_above_hull_meV_per_atom": 0, "magnetic_order": "none"}, "run_times": {"this_property": ["Our DFT code, r²SCAN single point with Bader charges (8 atoms, 648 k-points): 37 s on 4 vCPUs (AMD EPYC)."]}}